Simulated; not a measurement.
{"formula": "YPt3Ga6", "space_group": "P2_1/m", "property": "orbital make-up of the electronic states", "method": {"name": "r²SCAN, with Löwdin's projections of the states", "program": "our DFT code", "known_error": "In our tests on 61 crystals, our DFT code and VASP agreed within 0.05 eV on a centre and 1 point on a share nine times in ten, but another choice of orbitals often changes a share by 10 to 60% of itself, and typically moves a centre by 0.1 eV, or by 0.3 for an early metal's d and 0.7 for a metal's p."}, "notes": ["Our DFT code projects the states on free atoms' orbitals, made orthogonal by Löwdin's method, and our own script averages over energy, so counts and shares are approximate.", "A shell's centre is the mean energy of the middle 80% of its filled states, over all its element's atoms, and its marks are the means around their 10% and 90% points. Its count includes its share of the bonds, so a formally empty shell has one too.", "Energies are from the Fermi level, and states are counted down to −12 eV, or −17 for Y 4d, Ga 4s and Ga 4p. A shell may have gaps between its marks, so its centre is a mean and needn't be a level. Weight in a distant band can pull a mark far out, and the centre too.", "Densities of states are of both spins, and are converged to about 5%, except beside narrow peaks and in dips. Those at the Fermi level are averaged over about 0.1 eV, so beside a steep edge they take in its tail.", "The rest of the states lies in shells that aren't named, such as most elements' outer s, or in no orbital, as between the atoms. Most metals' empty p shells aren't projected on, so their neighbours' counts and shares take in part of that weight.", "The d shell of Y is wide enough to take in part of the neighbours' states, so its weight in the filled states and at the Fermi level can be too high.", "These states are calculated without spin–orbit coupling, which would split Pt 5d."], "caution": "The crystal's structure or ground state is in some doubt; see the notes after the results.", "structure": {"cell": {"a": 8.676, "b": 4.255, "c": 9.493, "beta": 94.04}, "sites": [["Y", "2e", 0.0541, 0.25, 0.297], ["Pt", "2e", 0.1712, 0.25, 0.8861], ["Pt", "2e", 0.3924, 0.25, 0.1558], ["Pt", "2e", 0.7284, 0.25, 0.4888], ["Ga", "2e", 0.1697, 0.25, 0.6143], ["Ga", "2e", 0.4277, 0.25, 0.4294], ["Ga", "2e", 0.4638, 0.25, 0.904], ["Ga", "2e", 0.7104, 0.25, 0.7486], ["Ga", "2e", 0.6904, 0.25, 0.2199], ["Ga", "2e", 0.8953, 0.25, 0.9707]], "relaxed_in": "r²SCAN", "starting_structure": "a calculated one from the Alexandria database"}, "values": {"filled_shells": {"Y 4d": {"electrons_per_atom": 2.1, "centre_eV": -2.61, "lower_mark_eV": -7.2, "upper_mark_eV": -0.4}, "Pt 5d": {"electrons_per_atom": 8.9, "centre_eV": -3.98, "lower_mark_eV": -5.9, "upper_mark_eV": -2.3}, "Ga 4s": {"electrons_per_atom": 1.1, "centre_eV": -7.04, "lower_mark_eV": -10.1, "upper_mark_eV": -2.0}, "Ga 4p": {"electrons_per_atom": 2.1, "centre_eV": -3.96, "lower_mark_eV": -8.6, "upper_mark_eV": -0.6}}, "states_at_the_fermi_level_per_eV_per_atom": 0.31, "mean_states_per_eV_per_atom_in_ranges_from_the_fermi_level": {"−1.5 to 0 eV": 0.39, "−0.3 to 0 eV": 0.35, "0 to 0.3 eV": 0.29, "0 to 1.5 eV": 0.27}, "shares_at_the_fermi_level_percent": {"Ga 4p": 50, "Pt 5d": 20, "Y 4d": 17, "Ga 4s": 7, "the rest": 6}, "states_at_the_fermi_level_per_eV_per_atom_of_its_element": {"Y 4d": 0.53, "Pt 5d": 0.21, "Ga 4s": 0.036, "Ga 4p": 0.26}}, "ground_state": {"method": "r²SCAN", "program": "our DFT code", "energy_above_hull_meV_per_atom": 61, "magnetic_order": "none"}, "notes_on_the_results": {"notes": ["Within 1.5 eV of the Fermi level the density of states, per eV and atom and averaged over about 0.1 eV, is highest (0.43) at −1.15 eV. Within 1.5 eV of the Fermi level it is lowest (0.23) at +0.65 eV.", "The remaining notes are on the crystal's structure and ground state.", "The crystal's relaxation moved far from the starting structure."]}, "run_times": {"this_property": ["Our DFT code, r²SCAN single point with density of states (20 atoms, 128 k-points, 896-point k-mesh for the density of states): 3.4 min on 16 vCPUs (Intel Xeon)."]}}